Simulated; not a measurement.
{"subject": "Diffusion of one S adatom on bare TiC(100)", "series": ["Adatoms on bare TiC(100), in which the adatom changes", "S adatoms on bare faces of compounds and semiconductors, in which the substrate changes"], "substrate": "The cell has Ti₃₆C₃₆ and one adatom, in 9.17 × 9.17 Å at 90°, and is 22.0 Å high. The slab was cut from the bulk crystal, with 4 atomic layers. The lowest 2 are held at the bulk's places. Its lattice constants are r²SCAN+rVV10's. The clean slab was relaxed in each semilocal method, also from one random shake, which found nothing lower by over 0.02 eV.", "method": {"r²SCAN+rVV10": "Plane-wave PAW in the DFT code, with a cutoff of 450 eV (the middle of a smooth one), 4 × 4 k-points shifted off Γ, Gaussian smearing of 0.15 eV extrapolated to zero, and a dipole correction. Sites and saddles were run without spin, unless a test of each found a lower magnetic state. Each site and saddle is converged to 0.03 eV/Å on DFT's own forces, and each saddle's DFT curvature along its path is negative or nearly zero, unless a doubt says otherwise. Forces had an SCF tolerance of 1e-6 eV an atom, which is looser than the default. Each energy had the default, and the program's search for lower electronic states.", "rev-vdW-DF2": "Converged in the same way in the same cell, with a cutoff of 420 eV. Its points began at r²SCAN+rVV10's, and it had no search of its own for other sites or paths.", "RPBE": "Converged in the same way in the same cell, with a cutoff of 420 eV. Its points began at r²SCAN+rVV10's, and it had no search of its own for other sites or paths.", "search": "The learned potential PET-MAD-S v1.6.0 and then PET-OMAD-S v1.0.0, corrected to this case's 10 r²SCAN+rVV10 points, proposed the structures. From 6 unlike places it found 2 sites and traced 1 path between sites. Exchange with the surface's atoms isn't covered. Every energy here is DFT's, but which sites a saddle joins, and the stability of each point in other directions, rest on that corrected potential.", "left_out": "The energies have no zero-point or thermal part, and no spin–orbit coupling. The cell is neutral, and the surface has no defects but those named."}, "known_errors": ["Against 87 measured barriers on flat faces, mostly of metals, r²SCAN+rVV10's median error is 26% (0.08 eV), more often too high than too low, which misses our mark of 20%. Between cases that share an adatom or a substrate and differ by over 0.1 eV, it has the right order in 169 of 186 pairs, with a mean error of 47% of the mean difference. The measurements have errors too, and those of different laboratories sometimes differ severalfold. Only 9 of them aren't on metals (Ge(001), Si(001), TiO2(110), graphene), and there the median error is 31% (0.09 eV), or 26% in PBEsol.", "Against 26 measured adsorption energies of metal atoms, nearly all on metals, r²SCAN+rVV10's median error is 26% (0.53 eV; always guessing the measured median gives 15%), and it binds too strongly in 21. That misses our mark of 10%.", "A harder search from other starts, begun on another potential, was made for 19 random cases of this sort (4 slower ones, on the less symmetric faces above all, had not ended, and may do worse). It changed 1 of 18 barriers by over 0.03 eV (+0.12 eV), and 3 more had a value in only one of the searches. Rearranged structures are only met by chance, and it met one over 0.1 eV below the usual search's lowest in 4 of those cases. In one its lowest site was 0.1 eV (3%) lower.", "Thicker or wider slabs of this sort weren't tried with an adatom."], "meanings": "An adsorption energy is from the clean slab and the free atom, and is negative where the atom binds. A barrier for hopping is the highest saddle on the lowest route that was found from the adatom's lowest site to a copy of it, less that site's energy. A structure counts as rearranged, and not as a site, if an atom of the slab has left its place, or if the adatom lies over 2 Å below where it would touch the slab from above (by covalent radii).", "energies_eV": {"barrier for hopping, in the easiest direction": {"r²SCAN+rVV10": 0.822, "rev-vdW-DF2": 0.701, "RPBE": 0.647}, "adsorption energy": {"r²SCAN+rVV10": -4.509, "rev-vdW-DF2": -4.469, "RPBE": -3.783}}, "agreement_between_methods": ["The barrier for hopping spans 0.175 eV among these 3 methods, or 24% of their mean size.", "The adsorption energy spans 0.726 eV among these 3 methods, or 17% of their mean size.", "They agree on the sign of each energy that more than one of them gives."], "rates_per_second": {"about": "At 25, 100, 250 and 400 °C, for crossing one copy of that saddle from the site that its barrier counts from, by transition-state theory with no tunnelling or recrossing. Every method takes r²SCAN+rVV10's prefactors, which treat the adatom alone, on a held slab, as a quantum harmonic oscillator. The prefactors haven't been checked against measurements, and an error of 0.1 eV in a barrier changes a rate 49-fold at 25 °C and 5.6-fold at 400 °C.", "hopping, in the easiest direction": {"prefactor": "6.4e11, 6.5e11, 6.6e11, 6.6e11 (from vibrations of 2.3, 2.3 and 13.0 THz at the site, and 9.2 and 11.2 THz across the saddle)", "r²SCAN+rVV10": "8.2e-3, 5.2e0, 7.9e3, 4.6e5", "rev-vdW-DF2": "9.1e-1, 2.2e2, 1.2e5, 3.7e6", "RPBE": "7.5e0, 1.2e3, 3.9e5, 9.5e6", "fastest_over_slowest": "9.1e2, 2.3e2, 49, 20"}}, "routes_in_r²SCAN+rVV10": {"barrier for hopping, in the easiest direction": "Routes of this height span the whole plane. On the corrected potential one of them has 1 move, of 3.1 Å, and advances by (3.1, 0.0) Å."}, "sites_and_saddles_in_r²SCAN+rVV10": {"lowest site": {"nearest_neighbours_A": "1 C at 1.75, 4 Ti at 2.77", "height_over_the_clean_slab's_outermost_atom_A": 1.62, "most_displaced_atom_of_the_slab": "C, by 0.13 Å", "adatom's_Bader_charge_e": -0.45, "adatom's_Hirshfeld_moment_muB": 0.0, "change_in_the_work_function_eV": 0.18, "atoms_around_the_adatom_A": "S 0.00 0.00 0.00; C 0.00 0.00 -1.75; Ti -1.55 1.55 -1.69; Ti -1.55 -1.55 -1.69; Ti 1.55 1.55 -1.69; Ti 1.55 -1.55 -1.69; C -3.07 0.00 -1.63; C 0.00 3.08 -1.63; C 0.00 -3.08 -1.63; C 3.08 0.00 -1.63; Ti 0.00 0.00 -3.78"}, "saddle of the hop": {"energy_over_the_lowest_site_eV": 0.822, "nearest_neighbours_A": "1 C at 1.86, 1 C at 2.06, 2 Ti at 2.33", "height_over_the_clean_slab's_outermost_atom_A": 1.47, "most_displaced_atom_of_the_slab": "C, by 0.21 Å", "adatom's_Bader_charge_e": -0.25, "adatom's_Hirshfeld_moment_muB": 0.0, "change_in_the_work_function_eV": -0.21, "adatom's_rough_share_of_the_motion_along_the_path": 0.71, "atoms_around_the_adatom_A": "S 0.00 0.00 0.00; C 1.37 0.00 -1.26; C -1.60 0.00 -1.29; Ti -0.13 1.68 -1.61; Ti -0.13 -1.68 -1.61; Ti 2.95 -1.56 -1.55; Ti 2.95 1.56 -1.55; C 1.41 -3.09 -1.49; C 1.41 3.09 -1.49; C -1.65 -3.09 -1.49; C -1.65 3.09 -1.49; Ti -3.18 1.55 -1.55; Ti -3.18 -1.55 -1.55; Ti 1.39 0.00 -3.68; C -0.12 -1.53 -3.66; C -0.12 1.53 -3.66; Ti -1.63 0.00 -3.68"}}, "clean_surface": {"work_function_eV": {"r²SCAN+rVV10": 4.51, "rev-vdW-DF2": 4.66, "RPBE": 4.27}, "top_layer's_d_band_centre_from_the_Fermi_level_eV": {"r²SCAN+rVV10": {"Ti": 1.91}}}, "free_atom": {"moment_muB": {"r²SCAN+rVV10": 2.0, "rev-vdW-DF2": 2.0, "RPBE": 2.0}}, "run_times": ["r²SCAN+rVV10 relaxation of a clean slab (72 atoms): 227 s on 16 vCPUs (AMD EPYC).", "search for sites and paths on the learned potential PET-MAD-S v1.6.0 (73 atoms): 100 s on 8 vCPUs (AMD EPYC).", "r²SCAN+rVV10 single points that steer the search in the DFT code (73 atoms): 19 s on one H100.", "search for sites and paths on the learned potential PET-OMAD-S v1.0.0, corrected to the DFT points so far, 2 runs (73 atoms): 109 to 124 s each on 8 vCPUs (AMD EPYC, Intel Xeon).", "r²SCAN+rVV10 points that settle a minimum, and its search for lower states, in the DFT code (73 atoms): 30 s on one H100.", "r²SCAN+rVV10 points that settle a saddle, and its search for lower states, in the DFT code (73 atoms): 43 s on one H100.", "r²SCAN+rVV10 single point of a clean slab, with the search for lower states, in the DFT code (72 atoms): 916 s on 16 vCPUs (Intel Xeon).", "r²SCAN+rVV10 states of a free atom in the DFT code (1 atoms): 236 s on 8 vCPUs (AMD EPYC).", "r²SCAN+rVV10 single points for the adatom's vibrations in the DFT code, 2 runs (73 atoms): 20 to 35 s each on one H100.", "rev-vdW-DF2 relaxation of a clean slab, 2 runs (72 atoms): 14 to 147 s each on 16 vCPUs (AMD EPYC).", "rev-vdW-DF2 single point of a clean slab, with the search for lower states, in the DFT code (72 atoms): 226 s on 16 vCPUs (Intel Xeon).", "rev-vdW-DF2 states of a free atom in the DFT code (1 atoms): 130 s on 8 vCPUs (AMD EPYC).", "rev-vdW-DF2 points that settle a minimum, and its search for lower states, in the DFT code (73 atoms): 41 s on one H100.", "rev-vdW-DF2 points that settle a saddle, and its search for lower states, in the DFT code (73 atoms): 42 s on one H100.", "RPBE relaxation of a clean slab, 2 runs (72 atoms): 15 to 129 s each on 16 vCPUs (AMD EPYC).", "RPBE single point of a clean slab, with the search for lower states, in the DFT code (72 atoms): 181 s on 16 vCPUs (Intel Xeon).", "RPBE states of a free atom in the DFT code (1 atoms): 31 s on 8 vCPUs (AMD EPYC).", "RPBE points that settle a minimum, and its search for lower states, in the DFT code (73 atoms): 24 s on one H100.", "RPBE points that settle a saddle, and its search for lower states, in the DFT code (73 atoms): 33 s on one H100."]}